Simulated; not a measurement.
{"step": "HCOOH* → CHOH* + O*", "face": "Ir(100)", "about": "Part of a network of reactions for the thermal atomic layer deposition of Ir on itself. The slab was cut from the crystal at rev-vdW-DF2's lattice (a = 3.859 Å), and is 7.7 Å thick, with its lowest 60% of atoms held. In rev-vdW-DF2 its surface energy is 22% above that of the lowest face that was tried, (111). In rev-vdW-DF2's tests of this slab with Cl, CO and an adatom, a finer k-mesh than the energies' moved an energy of adsorption by up to 0.009 eV (0.5%), a wider cell (where the site was the same) by 0.02 eV (0.9%), and more held layers by 0.06 eV (3.3%), where the percentages are of those energies' mean size. This face is as it was cut. A real clean Ir(100) takes on a denser, nearly hexagonal top layer, which many adsorbates undo, and which wasn't calculated.", "method": "Plane-wave PAW DFT in our DFT code. rev-vdW-DF2 made the structures and vibrations, from starts that learned potentials proposed, and r²SCAN+rVV10, optB88-vdW and RPBE are single points on those structures. optB88-vdW is close kin to rev-vdW-DF2, so their agreement shows little, and RPBE has no dispersion, so it binds large fragments too weakly. A star marks what is adsorbed. Each fragment is alone in its cell on a clean face, where a film that grows is crowded and rough. Energies are electronic, with no zero-point energy unless they say so. The slab is Ir80, with its lowest 48 atoms held, in a cell of 1.19 nm² by 25 Å, with a dipole correction. Its k-mesh is 2×2 shifted for structures and 3×3 shifted for energies, which are extrapolated from a Gaussian smearing of 0.2 eV. Each energy had a search for lower electronic states. rev-vdW-DF2's also tested for a magnet, and the other methods have spin only where it found one. Wavenumbers are with the slab held still, so by the reduced mass the stretch of a bond to one of its atoms is too low, by up to about half where that atom is much the lighter. Reactants and products are each at their lowest found, and apart, from runs that aren't among those timed here. Free molecules and solids were relaxed in rev-vdW-DF2 too, in cells and meshes of their own, and each method has one cutoff for them and the slab. Atoms count as bonded within 1.22 times the sum of their covalent radii plus 0.1 Å, and hollows of different stacking aren't told apart.", "search": "The learned potential PET-MAD began 18 scans and 40 guesses with the bonds half made, and refined the lowest, which it also tried at 24 other places. Another learned potential climbed from 32 copies of the lowest tops. DFT tried 3 of the lowest paths, and a lower one may exist. Moves between sites and conformers are taken to be faster than the step. One calculator jumped between all these structures, which is the likely cause of any warning on its trajectory's energy.", "known_errors": ["Against 15 barriers of small molecules on Ru, Rh, Ir and NiAl, derived from measurements (three are those of functionals that match molecular beams, one of them RPBE), the mean absolute error was 0.41 eV (46% of the mean size) in rev-vdW-DF2, 0.50 (55%) in r²SCAN+rVV10, 0.35 (39%) in optB88-vdW and 0.16 (18%) in RPBE. On average rev-vdW-DF2 put the 7 from the gas 0.56 eV (77%) too low, the 5 splittings on the surface 0.29 eV (31%) too low and the 3 recombinations 0.28 eV (22%) too high. In rev-vdW-DF2, 29 differences between them of over 0.2 eV (0.87 on average) were 58% off, and 86% had the right sign. So rev-vdW-DF2 missed our pass mark (0.2 eV and 25%, with differences under 50% off and 85% right in sign). RPBE met it. Trends between faces are barely tested. No measured case had a halogen, a precursor or a large ligand, or was on Mo or a silicide.", "A random 162 steps were searched again on PET-MAD alone, about three times as hard and from another seed. In rev-vdW-DF2 its top was over 0.1 eV lower (about 14% of a typical barrier) in 24, and that much higher in 11. Only 10 of the lower ones were converged saddles that lead to the products, and those were at most 0.5 eV lower.", "As a test of the program alone, VASP made r²SCAN+rVV10 single points on the same structures for 1099 steps of smaller fragments without spin. Its barriers differed from our DFT code's by a mean 0.004 eV (0.6% of their mean size), and by at most 0.03."], "outcome": "The top is a saddle that was converged on DFT's forces, with a negative curvature along its mode. DFT relaxations from its two sides gave the structures before and after it. Those could stop at 0.05 eV/Å, so either may be a shelf and no true minimum.", "top_above_the_reactants_eV": {"rev-vdW-DF2": 0.58, "r²SCAN+rVV10": 0.55, "optB88-vdW": 0.59, "RPBE": 0.85, "range": "0.30 eV, 47% of their mean size (0.04 eV without RPBE)"}, "top_above_the_free_molecule_eV": {"rev-vdW-DF2": -0.27, "r²SCAN+rVV10": -0.51, "optB88-vdW": -0.28, "RPBE": 0.65, "range": "1.16 eV, 271% of their mean size (0.24 eV without RPBE)", "signs": "differ, but only by RPBE's"}, "reaction_energy_eV": {"rev-vdW-DF2": -0.16, "r²SCAN+rVV10": -0.23, "optB88-vdW": -0.13, "RPBE": 0.09, "range": "0.32 eV, 210% of their mean size (0.10 eV without RPBE)", "signs": "differ, but only by RPBE's"}, "rates": {"about": "By transition-state theory, at kT/h over the highest in free energy of the top and the two sides, with no tunnelling, diffusion or count of equivalent paths. Where two fragments meet, a constant is per site, and is to be multiplied by both coverages. The adsorbate's atoms vibrate harmonically on a rigid slab, with imaginary modes and those under 50 cm⁻¹ raised to that, which understates the entropy of what is loosely bound.", "°C": [200, 300, 400], "forward": {"rev-vdW-DF2_zero_point_change_to_the_top_eV": -0.03, "rev-vdW-DF2_prefactor_over_the_top_at_300_°C_per_s": "4.9e+11", "log10_rate_constant_per_s": {"rev-vdW-DF2": [5.9, 6.9, 7.6], "r²SCAN+rVV10": [6.1, 7.1, 7.8], "optB88-vdW": [5.7, 6.8, 7.5], "RPBE": [3.0, 4.5, 5.6], "range": [3.1, 2.6, 2.2], "range_without_RPBE": [0.4, 0.3, 0.3]}}, "backward": {"rev-vdW-DF2_zero_point_change_to_the_top_eV": 0.01, "rev-vdW-DF2_prefactor_over_the_top_at_300_°C_per_s": "4.3e+12", "log10_rate_constant_per_s": {"rev-vdW-DF2": [4.6, 6.0, 7.0], "r²SCAN+rVV10": [4.1, 5.6, 6.6], "optB88-vdW": [4.8, 6.2, 7.1], "RPBE": [4.4, 5.8, 6.8], "range": [0.7, 0.6, 0.5], "range_without_RPBE": [0.7, 0.6, 0.5]}}, "from_the_gas": {"about": "Of an ideal gas that is trapped at every collision, and then either leaves or takes this step, on 15 sites a nm².", "collisions_per_site_and_s_at_10_Pa": [12000.0, 11000.0, 10000.0], "log10_chance_per_collision": {"rev-vdW-DF2": [-2.0, -2.4, -2.6], "r²SCAN+rVV10": [-0.1, -0.5, -0.9], "optB88-vdW": [-1.9, -2.3, -2.6], "RPBE": [-11.8, -10.5, -9.5], "range": [11.7, 10.0, 8.6], "range_without_RPBE": [1.9, 1.9, 1.7]}}}, "in_rev-vdW-DF2": {"apart": {"HCOOH*": "O to 1 Ir", "CHOH*": "C to 2 Ir", "O*": "O to 2 Ir"}, "along_the_path": {"before": {"eV_against_the_top_on_the_structures_mesh": -0.26, "parting_O1–C2_Å": 1.44, "bonded": "O to 2 Ir; C to 1 Ir"}, "top": {"eV_against_the_top_on_the_structures_mesh": 0.0, "parting_O1–C2_Å": 1.89, "bonded": "O to 2 Ir; C to 1 Ir"}, "after": {"eV_against_the_top_on_the_structures_mesh": -0.57, "parting_O1–C2_Å": 3.08, "bonded": "O to 2 Ir; C to 1 Ir"}}, "at_the_top": {"bonds_to_the_slab_Å": {"O1–Ir(s)": [2.0, 2.03], "C2–Ir(s)": [2.04]}, "own_bonds_Å": {"C2–H3": 1.1, "C2–O4": 1.33, "O4–H5": 0.99}, "bader_charge_e": -0.55, "bader_charges_e": {"O1": -0.76, "C2": 0.63, "H3": 0.09, "O4": -1.07, "H5": 0.57}, "work_function_eV": {"clean": 5.81, "with_it": 5.69}, "d_band_centre_of_the_bonded_atoms_when_clean_eV": -2.02, "largest_move_of_a_slab_atom_Å": 0.12, "wavenumbers_cm-1": "362i 90 172 237 283 434 473 521 573 988 1153 1212 1347 2981 3429", "structure_Å": "O1 0.00 0.00 1.48; C2 -0.69 -1.71 1.92; H3 0.25 -2.01 2.40; O4 -1.60 -1.44 2.85; H5 -2.48 -1.31 2.43; Ir(s) -1.37 0.33 0.06; Ir(s) 1.48 0.25 0.11; Ir(s) -1.25 -2.43 0.10"}}, "notes": ["No barrier was sought between the gas and its adsorbed state."], "run_times": ["a search for a fragment's poses with the learned potential PET-MAD (85 atoms): 775 s on 16 vCPUs (Intel Xeon).", "a search for a step's saddles with the learned potential PET-MAD (85 atoms): 1,683 s on 16 vCPUs (AMD EPYC).", "rev-vdW-DF2 search for a saddle and its ends in our DFT code, with the learned potential PET-MAD choosing the steps (85 atoms): 1,913 s on 16 vCPUs (Intel Xeon).", "rev-vdW-DF2 relaxation of a slab in our DFT code (80 atoms): 58 s on 16 vCPUs (Intel Xeon).", "rev-vdW-DF2 single point on a slab in our DFT code, with a search for lower electronic states, 3 runs (80 to 85 atoms): 29 to 641 s each on 16 vCPUs (AMD EPYC).", "r²SCAN+rVV10 single point on a slab in our DFT code, with a search for lower electronic states, 2 runs (80 to 85 atoms): 193 to 516 s each on 16 vCPUs (AMD EPYC, Intel Xeon).", "optB88-vdW single point on a slab in our DFT code, with a search for lower electronic states, 2 runs (80 to 85 atoms): 49 to 85 s each on 16 vCPUs (AMD EPYC).", "RPBE single point on a slab in our DFT code, with a search for lower electronic states, 2 runs (80 to 85 atoms): 56 to 58 s each on 16 vCPUs (AMD EPYC).", "searches for saddles and their ends with a learned potential, and not DFT (85 atoms): 18 s on one shared H100.", "rev-vdW-DF2 force constants of an adsorbate by finite differences in our DFT code (85 atoms): 1,803 s on 16 vCPUs (Intel Xeon)."]}